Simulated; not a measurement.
{"formula": "MgHf2Ag", "space_group": "P4mm", "property": "electric field gradients and quadrupole couplings", "method": {"name": "r²SCAN", "program": "dft", "known_error": "In our tests on 74 crystals, 83 quadrupole couplings of various elements lay typically 10% from the measured ones, and within 25% four times in five, though small ones can be far off."}, "notes": ["The gradients are for atoms at rest. Vzz is the tensor's principal value of largest size. A coupling is the size of eQVzz/h, for the isotope's tabulated quadrupole moment Q (Stone, IAEA, INDC(NDS)-0833, 2021). A site's number counts its element's sites in the structure's order.", "Spin–orbit coupling is left out, which can move the gradients at and beside Hf. In our tests it moved some heavy elements' by next to nothing, and Bi's in Bi₂Se₃ by over half."], "caution": "Some of these results are doubtful; see the notes after them.", "values": {"sites": {"Mg": {"Vzz_1e21_V_per_m2": -0.32, "asymmetry": 0.0, "Vzz_axis": "along c", "isotope": "25Mg", "quadrupole_coupling_size_MHz": 1.54, "highest_NQR_line_MHz": 0.463}, "Hf1": {"Vzz_1e21_V_per_m2": 0.28, "asymmetry": 0.0, "isotope": "177Hf", "quadrupole_coupling_size_MHz": 22.8, "highest_NQR_line_MHz": 4.89}, "Hf2": {"Vzz_1e21_V_per_m2": 5.04, "asymmetry": 0.0, "isotope": "177Hf", "quadrupole_coupling_size_MHz": 411, "highest_NQR_line_MHz": 88.0}, "Ag": {"Vzz_1e21_V_per_m2": -0.9, "asymmetry": 0.0}}}, "structure": {"cell": {"a": 3.176, "c": 8.177}, "sites": [["Mg", "1a", 0, 0, 0], ["Hf", "1a", 0, 0, 0.4558], ["Hf", "1b", 0.5, 0.5, 0.7077], ["Ag", "1b", 0.5, 0.5, 0.2128]], "relaxed_in": "r²SCAN", "starting_structure": "a calculated one from the Alexandria database"}, "ground_state": {"method": "r²SCAN", "program": "dft", "energy_above_hull_meV_per_atom": 8, "magnetic_order": "none"}, "notes_on_the_results": {"notes": ["At Hf1, Hf2 and Ag, a coarser mesh of k-points may change the gradient by up to a quarter, or by 0.04 × 10²¹ V/m² where it is small."]}, "run_times": {"this_property": ["r²SCAN single point with electric field gradients (4 atoms, 12,168 k-points): 30 s on 16 vCPUs (AMD EPYC).", "r²SCAN single point with electric field gradients (4 atoms, 4,536 k-points): 49 s on 4 vCPUs (AMD EPYC).", "Together these used 11 vCPU-minutes."]}}